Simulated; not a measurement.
{"guest": "P", "face": "NiSi(010)", "about": "P in place of Si, from the face inwards. That bears on whether it gathers at the face of a growing film of NiSi, or is buried in it. The face was cut from the crystal with a = 5.16, b = 3.36, c = 5.60 Å, with Ni and Si outermost.", "method": "Plane-wave PAW DFT in VASP 6.6.1, with its usual datasets at 450 eV. rev-vdW-DF2 made the structures, from the proposals of the learned potential PET-MAD. RPBE, BEEF-vdW and r²SCAN+rVV10 are single points on those, with all lengths scaled to each one's own lattice. The face is an ideal one, in a small cell with no other defect, and energies are electronic unless they say otherwise. The slab is Ni28Si28, 10.0 Å thick with its lowest 16 atoms held, in a cell of 0.58 nm² by 23.6 Å. Its k-mesh is 3×3 for structures and 5×5 for energies, which are extrapolated from a Gaussian smearing of 0.2 eV, and have a dipole correction. The slab's runs have no spin, and each state was tested for a magnet from one start in rev-vdW-DF2. Against rev-vdW-DF2's, lengths are +1.0% in RPBE, +0.5% in BEEF-vdW, -0.8% in r²SCAN+rVV10. The guest is counted from PH3 less 3/2 H2, in the gas, and the atom that it replaces from solid Si, which needn't be in equilibrium with this compound.", "search": "One Si atom was replaced in each of 4 of its planes. At each site, PET-MAD relaxed 32 starts up to 1.5 Å off the site, and DFT the lowest one or two that stayed within 2.4 Å of it and left the other atoms on theirs. Any structure in which whole planes of the film had slid was set aside, even if lower, since these values are for the unfaulted film. The guest may be lower between the atoms, on top of the face, or where a neighbour has filled the site, none of which is sought here, and nor is any barrier.", "known_errors": ["Our check against measurements, mostly quoted ones, had only lone atoms in pure metals, with no halogen and only two on a lattice site. It added the interstitials' zero-point energies. For the deepest H's energy against the enthalpy of solution in the bulk, in 14 cases (H), rev-vdW-DF2 was off by a mean 0.11 eV (24% of their mean size), and by 21% in the changes between them, which met our mark. The first figure is 42% in RPBE, 52% in BEEF-vdW and 23% in r²SCAN+rVV10. For the face's state against the deepest, beside the enthalpy of segregation, in 15 cases (C, S, Si and H), rev-vdW-DF2 was off by a mean 0.29 eV (23% of their mean size), and by 56% in the changes between them, which missed our mark. The first figure is 25% in RPBE, 25% in BEEF-vdW and 30% in r²SCAN+rVV10. Those on a lattice site were off by 0.70 eV (50%) and 0.75 eV (79%), against measurements that we had marked beforehand as weak.", "In random samples, the differences between a case's states and tops moved by a mean 0.01 eV (1% of their mean size) and at most 0.10 eV, in 174 cases, with two more k-points each way in rev-vdW-DF2. Lone atoms' formation energies then moved by a mean 0.01 eV (1% of their mean size) and at most 0.14 eV, in 171 cases. The Bader charges' grid wasn't tested.", "Our DFT code, a second code with its own datasets, differed on the energies between states and tops by a mean 0.02 eV (1% of their mean size) and at most 0.14 eV, in 122 cases, and in r²SCAN+rVV10 by a mean 0.02 eV (1% of their mean size) and at most 0.15 eV, in 122 cases. It didn't repeat the formation energies.", "On lattice sites, a larger slab moved those differences in rev-vdW-DF2 by a mean 0.11 eV (13% of their mean size) and at most 0.53 eV, in 18 cases, and the formation energies by a mean 0.09 eV (5% of their mean size) and at most 0.59 eV, in 20 cases.", "Between the atoms, a larger slab moved those differences in rev-vdW-DF2 by a mean 0.08 eV (4% of their mean size) and at most 0.37 eV, in 9 cases, and the formation energies by a mean 0.05 eV (4% of their mean size) and at most 0.20 eV, in 9 cases.", "With three times the starts, on the same potential, 1 of 119 states and 1 of 15 tops were new or over 0.05 eV lower."], "sites": [{"site_under_the_outermost_atoms_Å": 0.0, "the_guest_lies": "in the site", "formation_energy_eV": {"rev-vdW-DF2": -0.72, "RPBE": -0.31, "BEEF-vdW": -0.62, "r²SCAN+rVV10": -0.66, "range": "0.41 eV, 71% of their mean size", "signs": "agree"}, "energy_over_that_at_5.0_Å_eV": {"rev-vdW-DF2": -0.53, "RPBE": -0.61, "BEEF-vdW": -0.6, "r²SCAN+rVV10": -0.59, "range": "0.08 eV, 14% of their mean size", "signs": "agree"}, "in_rev-vdW-DF2": {"move_off_the_site_Å": 0.09, "height_over_the_clean_face's_outermost_atoms_Å": 0.08, "nearest_neighbours_Å": {"Ni": [2.21, 2.24, 2.34, 2.43], "Si": [2.63]}, "bader_charge_e": -0.26, "largest_move_of_a_film_atom_Å": 0.07, "it_and_its_neighbours_Å": "P 0.00 0.00 0.08; Ni -2.18 -0.31 -0.11; Ni -0.99 2.00 -0.12; Ni 1.62 -0.22 -1.59; Ni -0.57 -1.66 -1.60; Si 0.62 1.88 -1.63"}}, {"site_under_the_outermost_atoms_Å": 1.6, "the_guest_lies": "in the site", "formation_energy_eV": {"rev-vdW-DF2": -0.31, "RPBE": 0.19, "BEEF-vdW": -0.12, "r²SCAN+rVV10": -0.2, "range": "0.50 eV, 244% of their mean size", "signs": "differ"}, "energy_over_that_at_5.0_Å_eV": {"rev-vdW-DF2": -0.12, "RPBE": -0.11, "BEEF-vdW": -0.1, "r²SCAN+rVV10": -0.14, "range": "0.04 eV, 34% of their mean size", "signs": "agree"}, "in_rev-vdW-DF2": {"move_off_the_site_Å": 0.04, "height_over_the_clean_face's_outermost_atoms_Å": -1.63, "nearest_neighbours_Å": {"Ni": [2.18, 2.22, 2.23, 2.3, 2.31, 2.38], "Si": [2.63]}, "bader_charge_e": -0.2, "largest_move_of_a_film_atom_Å": 0.09, "it_and_its_neighbours_Å": "P 0.00 0.00 -1.63; Ni 0.29 -1.60 -0.17; Ni 0.02 2.22 -1.65; Ni 1.52 0.70 -0.16; Ni -2.17 0.79 -1.66; Ni 0.29 -1.60 -3.27; Ni 1.53 0.72 -3.30; Si -1.87 -0.79 0.04"}}, {"site_under_the_outermost_atoms_Å": 3.3, "the_guest_lies": "in the site", "formation_energy_eV": {"rev-vdW-DF2": -0.16, "RPBE": 0.33, "BEEF-vdW": 0.01, "r²SCAN+rVV10": -0.04, "range": "0.49 eV, 363% of their mean size", "signs": "differ"}, "energy_over_that_at_5.0_Å_eV": {"rev-vdW-DF2": 0.02, "RPBE": 0.03, "BEEF-vdW": 0.03, "r²SCAN+rVV10": 0.03, "range": "0.01 eV, of values near zero", "signs": "too near zero to tell"}, "in_rev-vdW-DF2": {"move_off_the_site_Å": 0.04, "height_over_the_clean_face's_outermost_atoms_Å": -3.31, "nearest_neighbours_Å": {"Ni": [2.22, 2.26, 2.29, 2.32, 2.36, 2.36], "Si": [2.68]}, "bader_charge_e": -0.23, "largest_move_of_a_film_atom_Å": 0.08, "it_and_its_neighbours_Å": "P 0.00 0.00 -3.31; Ni -2.21 -0.21 -3.33; Ni 1.59 -0.16 -1.71; Ni 1.61 -0.15 -4.93; Ni -0.98 2.11 -3.33; Ni -0.60 -1.58 -4.96; Ni -0.59 -1.58 -1.66; Si 0.62 1.99 -4.99"}}, {"site_under_the_outermost_atoms_Å": 5.0, "the_guest_lies": "in the site", "formation_energy_eV": {"rev-vdW-DF2": -0.18, "RPBE": 0.3, "BEEF-vdW": -0.02, "r²SCAN+rVV10": -0.07, "range": "0.48 eV, 337% of their mean size", "signs": "differ"}, "in_rev-vdW-DF2": {"move_off_the_site_Å": 0.03, "height_over_the_clean_face's_outermost_atoms_Å": -4.99, "nearest_neighbours_Å": {"Ni": [2.22, 2.27, 2.28, 2.31, 2.35, 2.35], "Si": [2.69, 2.69]}, "bader_charge_e": -0.23, "largest_move_of_a_film_atom_Å": 0.06, "it_and_its_neighbours_Å": "P 0.00 0.00 -4.99; Ni 0.04 2.22 -4.99; Ni 0.30 -1.59 -3.39; Ni 0.29 -1.59 -6.59; Ni -2.17 0.80 -4.99; Ni 1.53 0.73 -6.62; Ni 1.53 0.73 -3.36; Si -1.94 -0.77 -6.68; Si -1.94 -0.78 -3.29"}}], "doubts": ["Some of these results are doubtful; see the notes after them."], "notes_on_the_results": {"doubts": ["The state at 0.0 Å may be a magnet, as its test with spin gave no usable energy."]}, "run_times": ["rev-vdW-DF2 single points on a crystal at several volumes in VASP, 2 runs (2 to 8 atoms): 395 to 1,259 s each on 16 vCPUs (AMD EPYC).", "RPBE single points on a crystal at several volumes in VASP, 2 runs (2 to 8 atoms): 23 to 200 s each on 16 vCPUs (AMD EPYC).", "BEEF-vdW single points on a crystal at several volumes in VASP, 2 runs (2 to 8 atoms): 395 to 592 s each on 16 vCPUs (AMD EPYC).", "r²SCAN+rVV10 single points on a crystal at several volumes in VASP, 2 runs (2 to 8 atoms): 367 to 719 s each on 16 vCPUs (AMD EPYC).", "a search with the learned potential PET-MAD, 5 runs (56 atoms): 32 to 60 s each on 16 vCPUs (AMD EPYC, Intel Xeon).", "rev-vdW-DF2 relaxation of a slab in VASP, with the learned potential PET-MAD choosing the steps, 6 runs (56 atoms): 355 to 690 s each on 16 vCPUs (AMD EPYC, Intel Xeon).", "rev-vdW-DF2 single point on a slab in VASP, with Bader's charges by critic2, 5 runs (56 atoms): 359 to 762 s each on 16 vCPUs (AMD EPYC).", "RPBE, BEEF-vdW and r²SCAN+rVV10 single points on a slab in VASP, 5 runs (56 atoms): 1,999 to 3,032 s each on 16 vCPUs (AMD EPYC).", "rev-vdW-DF2 test for spin in VASP, 5 runs (56 atoms): 1,442 to 4,128 s each on 16 vCPUs (AMD EPYC).", "rev-vdW-DF2 relaxation of a molecule, and its single points in four functionals, in VASP, 2 runs (2 to 4 atoms): 132 to 197 s each on 16 vCPUs (AMD EPYC)."]}